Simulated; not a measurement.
{"formula": "UIn3", "space_group": "Pm-3m", "property": "surface energy and work function", "of": {"face": "(1 1 0)", "terminations": ["2 In, with UIn at 1.64 Å beneath it as cut", "UIn, with 2 In at 1.64 Å beneath it as cut"]}, "method": {"name": "r²SCAN on a slab", "program": "dft", "known_error": "In our r²SCAN tests on four faces of Fe and Ni, work functions were 0.25 to 1.0 eV too low, and Fe's mean surface energy matched measurement; other magnets' are untested."}, "notes": ["The slab was started in the crystal's magnetic order, and no other was tried at the face.", "Its f electrons can settle in other orbitals than the crystal's, which isn't checked directly. In our tests that moved a metal's surface energy by about 0.1 J/m², and made an oxide's far too high.", "The surface stress is rough: in our test on one face of a metal, it went from 0.8 to 1.9 N/m with the mesh and the thickness.", "The moments are sizes, for each element's outermost atoms, however deep those lie. Each is within a sphere whose radius is about 0.4 of its atom's shortest bond, so a change in that bond at the face changes the value by that alone.", "The cut breaks 19.8 In–In (3.27 Å) and 19.8 U–In (3.27 Å) bonds per nm², for the two new faces together.", "The slab's two sides differ, so its energy and stress are their means, and any pair of numbers is in the order of the terminations.", "The slab is bare and stoichiometric. A learned potential (PET-OMat) chose its cut and starting positions, from which r²SCAN relaxed it, with its middle held. A reconstruction may have been missed, and no other thickness was tried.", "The values leave out spin–orbit coupling.", "The remaining notes are on the crystal's structure and ground state.", "A partly filled 5f shell has several states in r²SCAN, and a calculation can end in one that is up to 0.1 eV per atom above the lowest, with another gap and another ranking of the magnetic orders. In our tests, r²SCAN's volumes for metals with moments on uranium ran from 4% too small to 7% too large.", "DFT can miss strong correlation in the 5f bands of uranium, so the real states at the Fermi level may be quite different.", "r²SCAN can give a metal moments that are too large, or that the real one lacks, and can choose the wrong order."], "caution": "Some of these results are doubtful; see the notes after them.", "values": {"mean_surface_energy_J_per_m2": 1.12, "work_function_eV": [4.01, 3.24], "mean_tensile_surface_stress_averaged_over_directions_N_per_m": 0.5, "outer_atoms_move_out_from_slab_middle_A": [{"In": -0.1}, {"U": -0.04, "In": 0.08}], "moment_within_spheres_of_topmost_atoms_μB": [{"U": 2.63}, {"U": 2.87}], "their_moment_within_spheres_in_the_crystal_μB": [{"U": 2.56}, {"U": 2.56}]}, "structure": {"cell": {"a": 4.63}, "sites": [["U", "1a", 0, 0, 0], ["In", "3c", 0, 0.5, 0.5]], "relaxed_in": "r²SCAN", "starting_structure": "a measured one from the Crystallography Open Database", "slab": {"atoms": 32, "thickness_A": 13.1, "surface_cell": {"a": 6.55, "b": 9.26, "gamma": 90.0}}}, "ground_state": {"method": "r²SCAN", "program": "dft", "energy_above_hull_meV_per_atom": 0, "magnetic_order": "antiferromagnetic"}, "notes_on_the_results": {"notes": ["Those differ slightly, which adds to the error of any difference between the runs, and can by itself fail a check.", "Another cut of this face gives 1.15 J/m².", "The remaining notes are on the crystal's structure and ground state.", "The ground state's moments on uranium are the spins alone, without the orbital moments that spin–orbit coupling brings. The real moments on uranium, and their order, may be quite different, and in many such metals they vanish."]}, "run_times": {"this_property": ["The learned potential PET-OMat, first guess at the structure, which DFT may not use (8 atoms): 12 s on 4 vCPUs (Intel Xeon).", "The learned potential PET-OMat, screening and relaxations of candidate slabs, 3 runs (at most 96 atoms): from 18 s (1 face) to 66 s (9 faces) on 16 vCPUs (AMD EPYC), summing to 1.8 min.", "r²SCAN relaxation in a fixed cell, 3 runs (spin-polarised, cell with vacuum): from 3.3 min (16 atoms, 36 k-points, 5 steps) to 20 min (32 atoms, 24 k-points, 5 steps) on 16 vCPUs (Intel Xeon), summing to 32 min.", "r²SCAN single point, 3 runs (spin-polarised, cell with vacuum): from 2.9 min (16 atoms, 81 k-points) to 16 min (32 atoms, 54 k-points) on 16 vCPUs (Intel Xeon), summing to 24 min.", "r²SCAN single point, 2 runs (8 atoms, spin-polarised): 1.8 min (1,053 k-points) and 2.9 min (1,080 k-points) on 4 vCPUs (Intel Xeon).", "r²SCAN single point, 2 runs (spin-polarised): 32 s (8 atoms, 1,134 k-points) and 3.0 min (32 atoms, 54 k-points, cell with vacuum) on 16 vCPUs (Intel Xeon).", "r²SCAN relaxation in a fixed cell (32 atoms, 24 k-points, spin-polarised, cell with vacuum, 7 steps): 3.2 min on 16 vCPUs (Intel Xeon).", "Together these used 18 vCPU-hours.", "These runs were for 4 cuts of its faces together."]}}